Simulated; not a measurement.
{"formula": "Ba2YInTe5", "space_group": "Cmc2_1", "property": "an insulator's quasiparticle gap, as photoemission measures it", "method": {"name": "G₀W₀, starting from the crystal as relaxed in r²SCAN+rVV10", "program": "dft", "settings": {"start": "PBE"}, "as_run": ["G₀W₀ from PBE, by the DFT code, on the structure that r²SCAN+rVV10 relaxed in the DFT code, with the screening's full dependence on frequency and without spin–orbit coupling or phonons."], "by_quantity": ["band gap, least direct gap: G₀W₀ from PBE"], "in_general": "One step of many-body perturbation theory corrects a starting functional's band edges for screened exchange and correlation. Excitons, phonons and spin–orbit coupling, which usually lower absorption edges, are left out. Started from r²SCAN it averaged 0.1 eV above 24 simple solids' measured gaps, and started from HSE06 0.3, scattering by 0.2. From r²SCAN, shallow filled d levels left gaps too narrow, by 1.4 eV in CuCl and 0.5 in ZnO, probably partly because our basis is incomplete. The DFT code calculates the quasiparticle levels. Our own scripts extrapolate them in plane waves and k-points, interpolate the corrections onto the crystal's denser bands, and for heavy atoms may estimate spin–orbit coupling from its effect in r²SCAN.", "caveats": ["One step of GW depends on its start. From PBE it usually leaves gaps too narrow, most with shallow filled d levels, or where it more than doubles PBE's gap."]}, "notes": ["G₀W₀ from PBE, by the DFT code, on the structure that r²SCAN+rVV10 relaxed in the DFT code, with the screening's full dependence on frequency and without spin–orbit coupling or phonons."], "values": {"band_gap_by_G₀W₀_from_PBE_in_eV": 1.55, "least_direct_gap_by_G₀W₀_from_PBE_in_eV": 1.55, "excess_of_the_least_direct_gap_over_the_band_gap_by_G₀W₀_from_PBE_in_eV": 0}, "structure": {"cell": {"a": 4.545, "b": 20.228, "c": 14.189}, "sites": [["Ba", "4a", 0, 0.1191, 0], ["Ba", "4a", 0, 0.1304, 0.3663], ["Y", "4a", 0, 0.2088, 0.6642], ["In", "4a", 0, 0.444, 0.249], ["Te", "4a", 0, 0.049, 0.6316], ["Te", "4a", 0, 0.2922, 0.0207], ["Te", "4a", 0, 0.3097, 0.3174], ["Te", "4a", 0, 0.3563, 0.681], ["Te", "4a", 0, 0.4956, 0.921]], "relaxed_in": "r²SCAN+rVV10", "starting_structure": "a measured one from the Crystallography Open Database"}, "notes_on_the_results": {"notes": ["Band gap by G₀W₀: 1.55 eV, direct, at Γ.", "In PBE, G₀W₀'s two edge states lie 0.74 eV apart. With bare exact exchange in place of PBE's exchange and correlation they would lie 5.8 eV apart, so screening takes back 4.3 eV. The quasiparticles' weights Z are 0.75 at the top and 0.77 at the bottom.", "Convergence: 24 k-points, with the screening and the empty bands cut off at 100 eV, give an unconverged 1.48 eV. Extrapolating the mesh, from 10 and 24 points, changes that by +0.03 eV. Extrapolating the basis, by runs with harder PAW files and cutoffs of up to 260 eV on a coarser mesh, and by a remainder that is fitted to higher cutoffs in small cells, changes it by +0.04 eV. The numerical error is about ±0.06 eV, mostly from the basis.", "Spin–orbit coupling narrows r²SCAN's gap by 0.23 eV."], "on_the_method": {"caveats": ["The numerical error is about ±0.06 eV, mostly from the basis."], "uncertainty_of_the_calculation": {"band gap": "0.06 eV"}}}, "run_times": {"this_calculation": ["G₀W₀@PBE quasiparticle energies with their ground state, 3 runs (18 atoms): from 6.5 min (5 k-points, 1,605 bands, 100 eV screening cutoff) to 29 min (10 k-points, 1,605 bands, 100 eV screening cutoff) on 16 vCPUs, summing to 43 min.", "G₀W₀@PBE quasiparticle energies with their ground state (18 atoms, 3 k-points, 1,605 bands, 100 eV screening cutoff): 11 min on 4 vCPUs (AMD EPYC).", "G₀W₀@PBE quasiparticle energies with their ground state, 3 runs (18 atoms): from 14 min (3 k-points, 3,271 bands, 165 eV screening cutoff) to 53 min (3 k-points, 6,341 bands, 260 eV screening cutoff) on 60 vCPUs (AMD EPYC), summing to 2.0 h.", "r²SCAN+rVV10 single point with band energies, 2 runs (18 atoms, 20 k-points): 19 s (bands at 1 k-point) and 21 s (bands at 5 k-points) on 4 vCPUs (AMD EPYC).", "r²SCAN single point, 2 runs (18 atoms): 39 s (20 k-points) and 40 s (81 k-points) on 4 vCPUs.", "r²SCAN single point with band energies, 3 runs (18 atoms, 20 k-points): from 23 s (bands at 1 k-point) to 62 s (bands at 4 k-points) on 4 vCPUs, summing to 2.1 min.", "r²SCAN+SOC single point with band energies (18 atoms, 20 k-points, with a search for the band edges over many further k-points): 3.0 min on 16 vCPUs (Intel Xeon).", "Together these used 130 vCPU-hours."]}}